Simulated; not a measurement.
{"formula": "Na2Tl2IrO6", "space_group": "C2/m", "property": "a calculation that gave no result", "of": {"calculation": "magnetocrystalline anisotropy", "settings": {"functional": "r2SCAN", "self-consistent": false}}, "method": {"name": "magnetocrystalline anisotropy, for the crystal as relaxed in r²SCAN", "program": "dft"}, "notes": ["The remaining notes are on the crystal's structure and ground state.", "Without a U, r²SCAN can turn an insulating oxide or halide with moments into a metal.", "The magnetic orders were compared without spin–orbit coupling, which is strong on Ir, and can change which is lowest.", "r²SCAN can give a metal moments that are too large, or that the real one lacks, and can choose the wrong order."], "caution": "The crystal's structure or ground state is in some doubt; see the notes after the results.", "structure": {"cell": {"a": 5.891, "b": 9.843, "c": 5.689, "beta": 108.83}, "sites": [["Na", "4g", 0, 0.1608, 0], ["Tl", "4h", 0, 0.3373, 0.5], ["Ir", "2c", 0, 0, 0.5], ["O", "4i", 0.2174, 0, 0.2988], ["O", "8j", 0.2029, 0.1468, 0.702]], "relaxed_in": "r²SCAN", "starting_structure": "a calculated one from the Alexandria database"}, "ground_state": {"method": "r²SCAN", "program": "dft", "energy_above_hull_meV_per_atom": 37, "magnetic_order": "ferromagnetic", "kind_of_order_is_decided_in_this_method": false}, "notes_on_the_results": {"notes": ["The anisotropy is not settled, since the spins' response to spin–orbit coupling could not be solved.", "The remaining notes are on the crystal's structure and ground state.", "The magnetic order is undecided, since the lowest states are too close to rank with confidence."]}, "run_times": {"this_calculation": ["r²SCAN single point with force-theorem magnetic anisotropy, stopped by an error (11 atoms, 294 k-points, spin-polarised): 64 s on 16 vCPUs (Intel Xeon)."]}}